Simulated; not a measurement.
{"formula": "CsBe2SbBr8", "space_group": "R-3", "property": "relaxed structure and formation energy", "method": {"name": "r²SCAN+rVV10", "program": "dft"}, "notes": ["The values with spin–orbit coupling rest on a further run, with no atom moved. All the others leave it out.", "The hull is built from a list of measured and predicted phases of these elements, in the same method. Most of those were relaxed by a learned potential and then loosely by DFT, which in a few left the potential's cell as it was.", "A label such as Br1 counts that element's sites, in the structure's order.", "The formation energy is relative to bcc Cs, hcp Be, rhombohedral Sb and solid Br₂.", "Our list of phases has no other structure of this formula, so none was compared.", "The gap of a halide in r²SCAN+rVV10 is typically 25 to 35% too narrow, by our tests.", "With spin–orbit coupling a gap in r²SCAN+rVV10 is usually too narrow, so it needn't be nearer the real one than the gap without."], "caution": "Some of these results are doubtful; see the notes after them.", "structure": {"cell": {"a": 6.545, "c": 28.805}, "sites": [["Cs", "3a", 0, 0, 0], ["Be", "6c", 0, 0, 0.2502], ["Sb", "3b", 0, 0, 0.5], ["Br", "6c", 0, 0, 0.3229], ["Br", "18f", 0.0131, 0.3269, 0.776]], "relaxed_in": "r²SCAN+rVV10", "before_relaxation": {"source": "a calculated one from the Alexandria database", "space_group": "R-3", "cell": {"a": 6.635, "c": 32.283}, "sites": [["Cs", "3a", 0, 0, 0], ["Be", "6c", 0, 0, 0.2418], ["Sb", "3b", 0, 0, 0.5], ["Br", "6c", 0, 0, 0.3075], ["Br", "18f", 0.0057, 0.3215, 0.7806]]}}, "values": {"formation_energy_eV_per_atom": -1.127, "energy_above_hull_meV_per_atom": 40, "cohesive_energy_eV_per_atom": 3.06, "band_gap_eV": 2.97, "gap_is_direct": false, "least_direct_gap_eV": 3.04, "density_g_per_cm3": 4.25, "volume_Å3_per_atom": 29.68, "magnetic_order": "none", "formation_energy_with_spin_orbit_eV_per_atom": -1.121, "band_gap_with_spin_orbit_eV": 2.67, "least_direct_gap_with_spin_orbit_eV": 2.67, "dimensions_of_bonding": 3, "is_polar": false, "nearest_neighbours_Å": {"Be–Br": 2.09, "Sb–Br": 2.82, "Cs–Br": 3.79}, "neighbours": {"Cs": "12 Br (6 at 3.79 and 6 at 3.82 Å) [CsBr₁₂ cuboctahedron]", "Be": "4 Br (1 at 2.09 and 3 at 2.23 Å) [BeBr₄ tetrahedron]", "Sb": "6 Br at 2.82 Å [SbBr₆ octahedron]", "Br1": "1 Be at 2.09 Å and 3 Cs at 3.79 Å", "Br2": "1 Be at 2.23 Å, 1 Sb at 2.82 Å and 1 Cs at 3.82 Å"}, "lowest_mixture_of_other_formulas": [{"formula": "BeBr2", "space_group": "Ibam", "share_of_atoms": 0.5, "formation_energy_eV_per_atom": -1.137, "structure_is_from": "the Materials Project"}, {"formula": "Cs3Sb2Br9", "space_group": "P-3m1", "share_of_atoms": 0.292, "formation_energy_eV_per_atom": -1.349, "structure_is_from": "the Materials Project"}, {"formula": "CsSb2Br7", "space_group": "P-1", "share_of_atoms": 0.208, "formation_energy_eV_per_atom": -0.985, "structure_is_by_analogy": true}], "energy_above_that_mixture_meV_per_atom": 40}, "notes_on_the_results": {"notes": ["DFT reaches this structure both by itself and after a learned potential has taken the relaxation's first steps. No distortion of lower symmetry was looked for, except any that an order of spins or orbitals brings, so the crystal may be unstable against one.", "The crystal's relaxation moved far from the starting structure.", "Through its 4 Br, Be shares corners with 3 Sb. Through its 6 Br, Sb shares corners with 6 Be. That count leaves out Cs.", "No moments survive from a start with parallel spins.", "The band gap is indirect, from a point near k = (0.06, 0.29, 0.7) to the zone-boundary point k = (0.5, 0, 0.5). The least direct gap lies at the zone-boundary point k = (0, 0.5, 1). Here k is in the reciprocal axes of the conventional cell."], "on_the_method": {"known_error": "On compounds with a large volume per atom in our tests, it missed measured formation enthalpies by 0.06 eV per atom and volumes by 1.7% on average. Its competing phases and elements may have used any of our builds. Put on one zero, their energies agreed within 0.13 meV per atom in nine of ten, but about one magnetic run in fifty ended in another state."}}, "run_times": {"relaxation_and_ground_state": ["The learned potential PET-MAD, first guess at the structure, which DFT may not use (12 atoms): 8 s on 4 vCPUs (AMD EPYC).", "r²SCAN+rVV10 single point, 4 runs (12 atoms): from 8 s (25 k-points) to 17 s (32 k-points, spin-polarised) on 4 vCPUs (Intel Xeon), summing to 53 s.", "r²SCAN+rVV10 relaxation, 2 runs (12 atoms): 8 s (25 k-points, 7 steps) and 14 s (32 k-points, 8 steps) on 16 vCPUs (Intel Xeon).", "r²SCAN+rVV10 relaxation (12 atoms, 25 k-points, 2 steps): 10 s on 4 vCPUs (Intel Xeon).", "r²SCAN+rVV10 single point with band energies, 3 runs (12 atoms, 32 k-points): from 8 s (bands at 30 k-points) to 10 s (bands at 52 k-points) on 16 vCPUs (Intel Xeon), summing to 27 s.", "r²SCAN+rVV10+SOC single point with band energies, 2 runs (12 atoms, 25 k-points): 12 s (bands at 9 k-points) and 12 s (with a search for the band edges over many further k-points) on 16 vCPUs (Intel Xeon).", "Together these used 24 vCPU-minutes."]}}